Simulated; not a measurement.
{"formula": "Zn2Sn2Sb3P", "space_group": "C2", "property": "piezoelectric response", "method": {"name": "r²SCAN+rVV10, from the Berry phases and stresses of strained cells, the Born charges and the vibrations at Γ, at 0 K, with the response to a field in r²SCAN", "program": "dft", "known_error": "In our tests of r²SCAN on three crystals like wurtzite, d₃₃ was 2 to 20% from the measured one, and a soft crystal's coefficients, or those whose electrons' and atoms' parts largely cancel, can be much further off."}, "notes": ["The coefficients are the independent ones of one domain, in Voigt's notation, with x along a and y in the plane of a and b. e is for a held strain, and d for a free crystal.", "The remaining notes are on the crystal's structure and ground state.", "The ground state's two gaps alone don't show whether spin–orbit coupling has inverted the bands.", "With spin–orbit coupling a gap in r²SCAN+rVV10 is usually too narrow, unless the bands are inverted, so it needn't be nearer the real one than the gap without."], "caution": "Some of these results are doubtful; see the notes after them.", "values": {"largest_longitudinal_e_C_per_m2": 0.16, "largest_longitudinal_d_pC_per_N": 1.8, "largest_shear_d_pC_per_N": 2.8, "size_of_hydrostatic_d_pC_per_N": 1.2, "largest_longitudinal_g_mV_m_per_N": 10.9, "largest_thickness_coupling_k2_percent": 0.2, "largest_shear_thickness_coupling_k2_percent": 0.2, "largest_clamped_film_e31f_C_per_m2": 0.14, "largest_harvesting_figure_GPa": 0.1, "e_C_per_m2": {"e14": -0.05, "e16": 0.09, "e21": 0.13, "e22": 0.06, "e23": 0.01, "e25": -0.08, "e34": -0.04, "e36": -0.05}, "d_pC_per_N": {"d14": -1.2, "d16": 2.4, "d21": 1.1, "d22": 0.1, "d23": -0.1, "d25": -2.4, "d34": -1.0, "d36": -1.4}, "elastic_constants_GPa": {"C11": 94.4, "C12": 41.2, "C13": 30.2, "C22": 82.4, "C23": 42.6, "C33": 93.7, "C44": 39.6, "C55": 27.4, "C66": 39.2, "C15": -8.8, "C25": 0.1, "C35": 9.2, "C46": 0.0}}, "structure": {"cell": {"a": 13.663, "b": 6.126, "c": 6.108, "beta": 116.38}, "sites": [["Zn", "4c", 0.1148, 0, 0.8399], ["Sn", "4c", 0.1212, 0.4611, 0.3856], ["Sb", "2a", 0, 0.7525, 0], ["Sb", "4c", 0.2494, 0.7282, 0.7824], ["P", "2b", 0, 0.2131, 0.5]], "relaxed_in": "r²SCAN+rVV10", "starting_structure": "a calculated one from the Open Quantum Materials Database"}, "ground_state": {"method": "r²SCAN+rVV10", "program": "dft", "energy_above_hull_meV_per_atom": 21, "magnetic_order": "none"}, "notes_on_the_results": {"notes": ["The longitudinal e is largest in size along (x, y, z) = (−0.73, 0.62, 0.28), at +0.16 C/m². Of that, +0.68 comes from the electrons with the atoms held, and −0.52 from the atoms' shifts.", "A plate's most nearly longitudinal thickness vibration has a coupling k² of up to 0.2%, with the plate's normal along (x, y, z) = (−0.70, 0.66, 0.28). Along it, the static permittivity with the cell held is 18.5, and the stiffness against stretching is 107 GPa. A shear thickness vibration's k² is up to 0.2%, with the normal along (x, y, z) = (−0.95, 0.00, 0.32). Its motion is along (x, y, z) = (0.00, 1.00, 0.00), with an e of 0.11 C/m² in size and a stiffness at zero field of 39.3 GPa. The static permittivity along that normal is 19.5.", "In a film that its substrate holds in the plane, the transverse coefficient e₃₁,f, which is the charge on its faces for a stretch in the plane, is up to 0.14 C/m² in size, with the film's normal along b. With that normal, e₃₁,f is +0.14 C/m² for a stretch along (x, y, z) = (0.90, 0.00, −0.44), against −0.05 for one across that. Of the +0.14, +0.54 comes from the electrons with the atoms held, and −0.40 from the atoms' shifts, to which the vibration at 195 cm⁻¹ (42% Sb, 29% Zn and 28% Sn, by kinetic energy) gives −0.26. The harvesting figure e₃₁,f²/ε is up to 0.1 GPa, with the normal along b, where the film's relative permittivity is 17.3.", "In size, the largest longitudinal d is 1.8 pC/N, along (x, y, z) = (−0.74, 0.59, 0.33). The largest voltage coefficient g of a plate with electrodes on its faces, which is d over the free crystal's permittivity, both along its normal, is 10.9 mV m/N, along (x, y, z) = (−0.73, 0.60, 0.33). The largest shear coefficient of any cut is 2.8 pC/N in size, with the field along (x, y, z) = (−0.95, 0.00, 0.32), and the shear in a plane that contains the field. The hydrostatic coefficient, which is the polarisation that an equal pressure on all sides gives, is 1.2 pC/N in size. For a field along the polar axis, in whichever sense gives the larger result, the least of the three principal strain coefficients is −0.8 pC/N. That is no further from zero than its error of 0.8 pC/N, so its sign isn't settled.", "The electrons' and the atoms' parts largely cancel, so e and the figures that follow from it are rough.", "Spin–orbit coupling may invert the bands, and these values, which leave it out, could then be far off.", "The remaining notes are on the crystal's structure and ground state.", "In r²SCAN+rVV10, a gap as narrow as this crystal's is often half the real one, or less."]}, "run_times": {"this_property": ["r²SCAN+rVV10 finite-difference Γ-point phonons with their ground state (8 atoms, 200 k-points): 3.2 min on 16 vCPUs (AMD EPYC).", "r²SCAN DFPT permittivity and Born charges with their ground state (8 atoms, 200 k-points, further k-points of its own for the field's response): 23 min on 4 vCPUs (Intel Xeon Platinum 8375C).", "r²SCAN+rVV10 single point with Berry-phase polarisation, 9 runs (8 atoms, 8×8×8 k-mesh): 2.1 to 14 min each on 4 vCPUs, summing to 46 min.", "Together these used 5.5 vCPU-hours."]}}